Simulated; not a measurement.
{"formula": "Ce2CoIn8", "space_group": "P4/mmm", "property": "surface energy and work function", "of": {"face": "(0 0 1)", "terminations": ["CeIn, with 2 In at 2.30 Å beneath it as cut", "2 In, with CeIn at 2.38 Å beneath it as cut"]}, "method": {"name": "r²SCAN on a slab", "program": "dft", "known_error": "In our r²SCAN tests on four faces of Fe and Ni, work functions were 0.25 to 1.0 eV too low, and Fe's mean surface energy matched measurement; other magnets' are untested."}, "notes": ["The slab was started in the crystal's magnetic order, and no other was tried at the face.", "Its f electrons can settle in other orbitals than the crystal's, which isn't checked directly. In our tests that moved a metal's surface energy by about 0.1 J/m², and made an oxide's far too high.", "The surface stress is rough: in our test on one face of a metal, it went from 0.8 to 1.9 N/m with the mesh and the thickness.", "The moments are sizes, for each element's outermost atoms, however deep those lie. Each is within a sphere whose radius is about 0.4 of its atom's shortest bond, so a change in that bond at the face changes the value by that alone.", "The cut breaks 18.4 Ce–In (3.34 Å) and 18.4 In–In (3.32 Å) bonds per nm², for the two new faces together.", "The slab's two sides differ, so its energy and stress are their means, and any pair of numbers is in the order of the terminations.", "The slab is bare and stoichiometric. A learned potential (PET-OMat) chose its cut and starting positions, from which r²SCAN relaxed it, with its middle held. A reconstruction may have been missed, and no other thickness was tried.", "The remaining notes are on the crystal's structure and ground state.", "r²SCAN leaves the 4f electron of trivalent Ce at the Fermi level, which can make an insulator a metal. A partly filled 4f shell has several states in r²SCAN, and a calculation can end in one that is up to 0.1 eV per atom above the lowest.", "r²SCAN can give a metal moments that are too large, or that the real one lacks, and can choose the wrong order."], "caution": "Some of these results are doubtful; see the notes after them.", "values": {"mean_surface_energy_J_per_m2": 0.92, "work_function_eV": [3.17, 4.16], "mean_tensile_surface_stress_averaged_over_directions_N_per_m": 1.2, "outer_atoms_move_out_from_slab_middle_A": [{"In": -0.13, "Ce": -0.01}, {"In": 0.07}], "moment_within_spheres_of_topmost_atoms_μB": [{"Ce": 1.16, "Co": 1.13}, {"Ce": 0.99, "Co": 1.13}], "their_moment_within_spheres_in_the_crystal_μB": [{"Ce": 0.98, "Co": 1.07}, {"Ce": 0.98, "Co": 1.07}]}, "structure": {"cell": {"a": 4.657, "c": 12.237}, "sites": [["Ce", "2g", 0, 0, 0.3044], ["Co", "1a", 0, 0, 0], ["In", "2e", 0, 0.5, 0.5], ["In", "2h", 0.5, 0.5, 0.3064], ["In", "4i", 0, 0.5, 0.1174]], "relaxed_in": "r²SCAN", "starting_structure": "a measured one from the Crystallography Open Database", "slab": {"atoms": 22, "thickness_A": 12.2, "surface_cell": {"a": 6.59, "b": 6.59, "gamma": 90.0}}}, "ground_state": {"method": "r²SCAN", "program": "dft", "energy_above_hull_meV_per_atom": 0, "magnetic_order": "antiferromagnetic"}, "notes_on_the_results": {"notes": ["Those differ slightly, which adds to the error of any difference between the runs, and can by itself fail a check.", "Another cut of this face, which the learned potential puts about as low or lower, wasn't calculated to the end or failed a check."]}, "run_times": {"this_property": ["The learned potential PET-OMat, first guess at the structure, which DFT may not use (22 atoms): 10 s on 4 vCPUs (AMD EPYC).", "The learned potential PET-OMat, screening and relaxations of candidate slabs, 3 runs (at most 96 atoms): from 34 s (1 face) to 3.2 min (9 faces) on 16 vCPUs, summing to 5.7 min.", "r²SCAN relaxation in a fixed cell, unfinished, 2 runs (88 atoms, 12 k-points, spin-polarised, cell with vacuum): 5.0 h each on 32 vCPUs (AMD EPYC).", "r²SCAN relaxation in a fixed cell, with its SCF unconverged (88 atoms, 12 k-points, spin-polarised, cell with vacuum): 47 min on 32 vCPUs (Intel Xeon).", "r²SCAN relaxation in a fixed cell, with its SCF unconverged (44 atoms, 18 k-points, spin-polarised, cell with vacuum): 45 min on 16 vCPUs (AMD EPYC).", "r²SCAN relaxation in a fixed cell, out of memory (88 atoms, 12 k-points, spin-polarised, cell with vacuum): 5 s on 32 vCPUs (AMD EPYC).", "r²SCAN relaxation in a fixed cell, 3 runs (spin-polarised, cell with vacuum): from 11 min (22 atoms, 36 k-points, 4 steps) to 2.6 h (66 atoms, 12 k-points, 5 steps) on 16 vCPUs (AMD EPYC), summing to 3.8 h.", "r²SCAN relaxation in a fixed cell (44 atoms, 18 k-points, spin-polarised, cell with vacuum, 6 steps): 2.7 h on 32 vCPUs (AMD EPYC).", "r²SCAN single point, 2 runs (spin-polarised, cell with vacuum): 7.0 min (22 atoms, 81 k-points) and 55 min (44 atoms, 45 k-points) on 16 vCPUs (AMD EPYC).", "r²SCAN single point, 2 runs (spin-polarised): 47 s (22 atoms, 486 k-points) and 1.9 min (44 atoms, 270 k-points) on 16 vCPUs.", "r²SCAN single point, with its SCF unconverged, 2 runs (66 atoms, 30 k-points, spin-polarised, cell with vacuum): 78 min to 1.7 h each on 32 vCPUs (AMD EPYC).", "r²SCAN single point, out of memory (66 atoms, 30 k-points, spin-polarised, cell with vacuum): 5 s on 32 vCPUs (AMD EPYC).", "Together these used 621 vCPU-hours.", "These runs were for 5 cuts of its faces together."]}}